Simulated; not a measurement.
{"formula": "TaTe4", "space_group": "P4/mcc", "property": "optical response and colour of a metal", "method": {"name": "r²SCAN+rVV10", "program": "dft", "known_error": "In our tests on 21 metals, its reflectance near 633 nm missed the measured one by 4 percentage points in the median, but by 19 to 28 in copper, TiN and AuAl₂, and in an earlier test by 38 in VN."}, "notes": ["The spectrum is that of independent particles, without local fields or spin–orbit coupling. The free electrons' damping isn't calculated, but taken as 0.1 eV. The transitions between bands are smeared by 0.1 eV, and their lifetimes, which would smooth peaks and dips, are left out.", "A reflectance is a flat surface's at normal incidence, and the colour is that of its mirror reflection in daylight. They and ε are means over polarisations. The film is free-standing and has that mean ε, and the sunlight is AM1.5G. The sphere is far smaller than the wavelength, and a value for a range is a mean over photon energy.", "The lowest plasmon is taken as the first energy at which ε₁ rises through zero with an ε₂ under 2, or under 5 if that zero is sharp. The strongest peak of energy loss can lie far higher.", "The remaining notes are on the crystal's structure and ground state.", "A real form can lie above another if it is made at high pressure or temperature. DFT can also misrank two forms, as r²SCAN puts rutile above anatase, and hcp Co above bcc."], "structure": {"cell": {"a": 6.55, "c": 6.86}, "sites": [["Ta", "2a", 0, 0, 0.25], ["Te", "8m", 0.142, 0.3243, 0]], "relaxed_in": "r²SCAN+rVV10", "starting_structure": "a calculated one from the Materials Project"}, "values": {"unscreened_plasma_energy_of_free_electrons_eV": 2.43, "least_unscreened_plasma_energy_over_polarisations_eV": 2.01, "polarisation_of_plasmon_and_onset": "along c", "lowest_plasmon_eV": 0.9, "interband_onset_eV": null, "width_of_clear_window_above_plasmon_eV": 0.0, "reflectance_percent": {"450 nm": 43, "550 nm": 44, "633 nm": 44, "650 nm": 43}, "permittivity_at_633_nm": {"ε1": 12, "ε2": 16}, "interband_ε2": {"0.5 eV": 22, "0.75 eV": 7.8, "1 eV": 5.7, "1.25 eV": 16, "1.5 eV": 14, "2 eV": 17, "3 eV": 14, "5 eV": 9.3}, "colour_CIELAB": {"L*": 72, "a*": -1, "b*": 0, "C*": 1}, "sunlight_absorbed_by_an_opaque_piece_percent": 56, "daylight_through_a_10_nm_film_percent": 26, "width_of_hyperbolic_range_eV": 0.02, "absorption_of_a_small_sphere_in_water_um2_per_um3": {"400 to 700 nm": 10, "700 to 1350 nm": 3.9}, "mean_interband_ε2_from_800_to_2500_nm": 12}, "ground_state": {"method": "r²SCAN+rVV10", "program": "dft", "energy_above_hull_meV_per_atom": 17, "magnetic_order": "none"}, "notes_on_the_results": {"notes": ["The free electrons' plasma energy is 2.43 eV (2.0 across c and 3.1 along c). The plasmon is given for light polarised along c, where the crystal conducts best. With the transitions between bands, the lowest plasmon lies at 0.90 eV, where that polarisation's ε₁ rises through zero and ε₂, with the free electrons' part, is 2.4. With such a loss a zero counts only if its width is under a fifth of its energy, and this one's is 0.13 eV, which depends on the assumed damping. By axis, the lowest plasmons are: none under 8 eV (a zero at 0.29 eV is too damped) across c and 0.90 eV along c.", "Up to 8 eV, the mean ε₂ of the transitions between bands has local peaks of 22 at 0.5 eV, 17 at 2.2 eV and 15 at 3.7 eV. For light polarised along c, the ε₂ of the transitions between bands is already over 1 at 0.3 eV, the lowest energy that is looked at, so no onset is given. It is over 1 at the plasmon, so no clear window, in which it would stay under 1, opens there.", "At 633 nm, by axis, ε is 15 + 21i across c and 7.1 + 7.6i along c. Depending on the polarisation, it reflects 50% across c and 32% along c, a contrast of 18 points.", "Between 0.5 and 5 eV, a small sphere of it in water absorbs with its most prominent peak at 0.82 eV, where its cross-section for each volume is 12 μm² per μm³ and ε is −3.2 + 2.9i for the polarisation that absorbs most. By 5 eV that cross-section has risen further, to 50. The sphere's plasmon needs ε₁ near −3.5 and a small ε₂.", "From 5.88 eV to 7.95 eV, ε₁ is negative for one polarisation and positive for another, and that is the widest of several such stretches. But to count as hyperbolic it has to be larger in size than ε₂ in both, and no such range is 0.05 eV wide. Within that stretch it comes nearest at 7.76 eV, where ε is −2.1 + 4.3i across c and 4.4 + 9.0i along c.", "The remaining notes are on the crystal's structure and ground state.", "The crystal lies 17 meV per atom above another structure of this formula, one from the Materials Project in space group P4/ncc."]}, "run_times": {"this_property": ["r²SCAN+rVV10 single point with independent-particle optics (10 atoms, 200 k-points, 90 empty bands): 34 min on 4 vCPUs (AMD EPYC)."]}}